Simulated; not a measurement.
{"formula": "YP5", "space_group": "P2_1/m", "property": "point defect", "of": {"defect": "S on P's site", "site": ["P", "4f", 0.2881, 0.5287, 0.4035]}, "method": {"name": "HSE06 supercell at one k-point, with the atoms held where r²SCAN left them after a search in PBEsol, and corrected for its size", "program": "VASP 6.6.1, with our DFT code for the band gap and the permittivities, and pydefect 0.10.1 for the correction", "known_error": "Twenty donors' levels were 0.13 eV from measured ones on average, but the eight deeper than 0.1 eV were 0.3 off and the worst 1.2."}, "notes": ["Only the nearest neighbours are listed, so longer bonds may be left out.", "A shallow level's depth isn't the hybrid's own, since the model takes its mass and permittivity from the study in r²SCAN."], "caution": "Some of these results are doubtful; see the notes after them.", "structure": {"cell": {"a": 4.97, "b": 9.419, "c": 5.367, "beta": 102.24}, "sites": [["Y", "2e", 0.003, 0.25, 0.3475], ["P", "2e", 0.2809, 0.25, 0.8936], ["P", "4f", 0.2881, 0.5287, 0.4035], ["P", "4f", 0.3847, 0.5919, 0.0456]], "relaxed_in": "r²SCAN", "starting_structure": "a calculated one from the Materials Project"}, "values": {"host_band_gap_eV": 0.71, "stable_charges": [1, 0], "further_charges_may_be_stable": true, "transition_levels": [{"charges": "+1/0", "above_valence_band_eV": 0.67, "below_conduction_band_eV": 0.04, "kind": "shallow donor"}]}, "ground_state": {"method": "r²SCAN", "program": "our DFT code", "energy_above_hull_meV_per_atom": 0, "magnetic_order": "none"}, "notes_on_the_results": {"notes": ["Charges from +1 to −1 were calculated, in a supercell of 48 atoms whose images lie 10.2 Å apart. There, at one mean-value k-point, away from Γ, VASP relaxed eleven defect structures with PBEsol, and then, with r²SCAN, the best at each charge that the defect held. A relaxation stops, often at its first step in the second functional, once it is predicted to gain under 4 meV more in the first or 8 meV in the second, and that gain is counted. One that runs out of steps may have up to 50 meV left. The size correction (after Kumagai and Oba) uses a static permittivity of 12.4 to 14.7 by axis. Of three sites it is on the one that is lowest at a charge of +1, by 0.07 and 0.84 eV in PBEsol. Its other charges were started only there, and on another site its levels may differ.", "VASP then ran HSE06 on two of the defect's structures and on the perfect cell, with the atoms held. Those are the states that were stable in r²SCAN or might become so, and the hybrid hasn't tested any other charge. The valence-band top is the perfect cell's highest level, moved by r²SCAN's step from its k-point to the true top, and the gap of 0.7 eV is HSE06's by our DFT code.", "As the Fermi level rises through the gap, the defect's charge goes from +1 to 0. (+1/0) is shallow: no deeper state of its electron was found, and a hydrogen-like model with a calculated band mass of 0.49 free-electron masses binds it by roughly 0.038 eV. No negative state was found to be stable in the gap.", "Counting from the valence-band top, the study from r²SCAN's energies, in the same gap, has (+1/0) shallow, about 0.038 eV from the conduction-band bottom by a hydrogen-like model.", "At a charge of +1, it has 2 P at 2.13 to 2.20 Å, where P had 2 P at 2.16 to 2.21 Å.", "In HSE06 some of the charge is in a band at a charge of 0, so that state is left out.", "At a charge of −1 the extra electrons spread widely from each of the search's usual starting structures that settled in PBEsol, whose conduction band lies too low. So four distorted starting structures were relaxed again at a k-point where that band lies 0.44 eV higher. None gave a settled structure with those electrons localised in the gap. A DX centre isn't ruled out.", "These further numbers aren't settled. A state at a charge of 0 isn't counted, since some of the charge is in a band. If it is counted, then by HSE06's own states, at +1 and 0, (+1/0) lies 0.34 eV inside the conduction band. The energy of so spread an electron depends on the cell. At its one k-point, the perfect crystal's lowest empty level lies 0.70 eV above the conduction-band bottom, and the electron gains up to 0.13 eV by exchange with itself.", "The remaining notes are on the crystal's structure and ground state.", "In r²SCAN, a gap as narrow as this crystal's is often half the real one, or less."]}, "run_times": {"this_property": ["Our DFT code, r²SCAN single point (12 atoms, 40 k-points): 6 s on 4 vCPUs (AMD EPYC).", "Our DFT code, HSE06 single point with band energies (12 atoms, 72 k-points, bands at 2 k-points): 1.7 min on 16 vCPUs (AMD EPYC).", "Our DFT code, r²SCAN single point with band energies (12 atoms, 90 k-points, bands at 4 k-points): 12 s on 4 vCPUs (AMD EPYC).", "Our DFT code, r²SCAN DFPT Γ-point phonons, permittivity and Born charges with their ground state (12 atoms, 108 k-points, further k-points of its own for the field's response): 1.8 min on 16 vCPUs (AMD EPYC).", "pydefect, finite-size charge corrections, 11 runs: 2 s each on 4 vCPUs, summing to 22 s.", "Its runs, timed or not, include those on the perfect crystal, and the semilocal search for the defect's structures."]}}